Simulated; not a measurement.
{"formula": "Ba3CoRu2O9", "space_group": "Cmcm", "property": "Mössbauer parameters", "of": {"nucleus": "99Ru"}, "method": {"name": "r²SCAN", "program": "dft", "known_error": "In our tests its isomer shifts missed 11 measured ones by 0.06 mm/s on average, of a range of 1.9."}, "notes": ["The parameters are for atoms at rest. Velocities are for the γ ray of 89.4 keV. They are calculated without the U, on the structure and in the magnetic order that r²SCAN+U gave. The coupling is eQVzz, for the excited level's tabulated quadrupole moment Q of +231 mb (Stone, IAEA, INDC(NDS)-0833, 2021).", "The hyperfine field rests on the calculated magnetic order, leaves out its orbital and dipolar parts, which can be as large, and isn't given as a value. In our tests on two oxides, with parallel spins, it was 0.9 and 2.9 times the measured one.", "The isomer shift is against Ru metal, from the density at the nucleus by a straight line that is fitted to the measured shifts of 11 sites. Four of those are complex ions, which we calculated in salts of our own choice. We haven't compared this nucleus's calculated couplings with measured ones.", "The gradients are those of the magnetic state, whose order, uneven filling of the orbitals or slight distortion can give a site a gradient or an asymmetry that the structure's symmetry forbids.", "The gradient at Ru depends on how its open d shell is filled, which spin–orbit coupling, left out here, can change. In our tests on four salts of Fe with nearly degenerate d orbitals, the splittings were mostly 1.6 to 3 times too large.", "The remaining notes are on the crystal's structure and ground state.", "The crystal's structure is within 0.1 Å of space group P6_3/mmc.", "r²SCAN+U can choose the wrong magnetic order, or give one to a crystal that really has none.", "With a U, an order of the d orbitals can distort a crystal far more than it really does."], "caution": "The crystal's structure or ground state is in some doubt; see the notes after the results.", "values": {"sites": {"Ru": {"isomer_shift_mm_per_s": -0.01, "quadrupole_coupling_mm_per_s": 0.1, "Vzz_1e21_V_per_m2": 1.25, "asymmetry": 0.64, "Vzz_axis": "towards a neighbouring O", "contact_hyperfine_field_T": null}}}, "structure": {"cell": {"a": 5.778, "b": 9.979, "c": 14.2}, "sites": [["Ba", "4c", 0, 0.0026, 0.25], ["Ba", "8f", 0, 0.3352, 0.0892], ["Co", "4a", 0, 0, 0], ["Ru", "8f", 0, 0.331, 0.6543], ["O", "4c", 0, 0.5184, 0.25], ["O", "8f", 0, 0.1671, 0.5855], ["O", "8g", 0.2266, 0.7435, 0.25], ["O", "16h", 0.2409, 0.4113, 0.5824]], "relaxed_in": "r²SCAN+U (U = 2.3 eV on Co)", "starting_structure": "a calculated one from the Materials Project"}, "ground_state": {"method": "r²SCAN+U", "program": "dft", "energy_above_hull_meV_per_atom": 0, "magnetic_order": "antiferromagnetic"}, "notes_on_the_results": {"notes": ["At Ru the calculation gives a contact hyperfine field of size 44.3 T.", "By Löwdin's projections, Ru's d orbitals hold 6.07 electrons, and dxy + dx²−y² − (dxz + dyz)/2 − dz² is +0.03, with z along the axis of Vzz. These counts move charge from anions to cations, so they compare only between sites with like neighbours, and to about 0.03 electron. A positive imbalance makes Vzz more positive, but uneven p orbitals, which aren't counted, often outweigh it.", "The remaining notes are on the crystal's structure and ground state.", "The crystal's relaxation began in space group P6_3/mmc with 30 atoms in the primitive cell, and didn't keep that symmetry.", "The electrons with a U may settle in several states, and this is the lowest that a search found in this cell.", "The crystal has moments on Ru, which has no U, and in our tests on such compounds the gap in r²SCAN+U was typically a third of HSE06's.", "The ground state leaves out spin–orbit coupling, which is strong on Ru, and can change or remove the moments, and with them the order and any gap."]}, "run_times": {"this_property": ["r²SCAN single point, 3 runs (60 atoms, spin-polarised): from 74 s (12 k-points) to 3.1 min (48 k-points) on 16 vCPUs (AMD EPYC), summing to 7.1 min.", "r²SCAN single point with electric field gradients (60 atoms, 48 k-points, spin-polarised): 2.8 min on 16 vCPUs (AMD EPYC).", "Together these used 2.6 vCPU-hours."]}}